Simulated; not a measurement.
{"series": "on amorphous Ta₂O₅ with 4.7 OH per nm²: first TiL₄ binds at O–H and loses L as HL; and in this step the grafted group loses L as HL to another O–H", "what_changes": "the ligand L", "about": "These values are gathered from the members' own records, and the series may have further members that aren't given here. A pair of members is compared in the methods that have both. The methods disagree on it if two put it in opposite orders, each by more than any stated margin, and it's otherwise too close to tell if one is within that margin. Signs are counted likewise. A percentage is null where the mean size is within the margin. Agreement between methods doesn't show that they're right.", "quantities": [{"quantity": "the barrier from the lowest earlier minimum on the surface to the saddle, in eV", "methods_and_checks": ["Plane-wave PAW DFT on slabs in the DFT code, with no zero-point terms. A learned potential proposed the structures, r²SCAN+rVV10 converged them, and any other method is a single point on those. This sort of step missed our check against measurements. Against 4 measured apparent activation energies, of silanes with silica's OH and of water with Al–CH₃, with zero-point terms added, r²SCAN+rVV10 was off by 0.27 eV on average (31% of their mean size), and too low in 2. On the same structures the error was 0.26 eV (30%) in HSE06-D3(BJ), 0.28 eV (33%) in rev-vdW-DF2, 0.48 eV (56%) in RPBE. Of 5 differences over 0.3 eV between those cases, r²SCAN+rVV10 had the right sign in 3, and was off by 0.45 eV (55%) on average. One reference was measured in supercritical CO₂, and one is our slope through two measured rates. No barrier of a metal precursor, or on a nitride, was checked. As a rough test of energies, one molecule's ligand exchanges in r²SCAN+rVV10 released this share of a whole cycle's measured heat, which includes the film's condensation: 72% for Al₂O₃. RPBE has no dispersion term, so can put a state that dispersion binds, as it does a large adsorbed molecule, far too high. The methods' agreement is therefore also counted without it."], "members": [{"member": "Cl", "note": "Its own record lists a doubt. Its step draws two distant sites together, and its energies may be far lower at a closer pair. It lies at whichever site of one amorphous patch its own search chose, so a difference from another member can be that of their sites.", "r²SCAN+rVV10": 0.79, "HSE06-D3(BJ)": 0.76, "rev-vdW-DF2": 0.71, "RPBE": 0.42, "ωB97M-V": 0.9}, {"member": "NMe₂", "note": "No saddle was found, and the barrier is unknown."}, {"member": "OiPr", "note": "Its own record lists a doubt. Its largest rise ends at a product far above its lowest. It lies at whichever site of one amorphous patch its own search chose, so a difference from another member can be that of their sites.", "r²SCAN+rVV10": 0.19, "HSE06-D3(BJ)": 0.23, "rev-vdW-DF2": 0.16, "RPBE": 0.28, "ωB97M-V": 0.27}], "agreement": {"margin": 0.03, "all methods but RPBE": {"on_each_member's_sign": {"agree": 2, "disagree": 0}, "on_each_pair's_order": {"agree": 1, "disagree": 0}}, "all methods": {"on_each_member's_sign": {"agree": 2, "disagree": 0}, "on_each_pair's_order": {"agree": 1, "disagree": 0}}, "HSE06-D3(BJ) against r²SCAN+rVV10": {"on_each_member's_sign": {"agree": 2, "disagree": 0}, "on_each_pair's_order": {"agree": 1, "disagree": 0}, "mean_difference": 0.005, "mean_absolute_difference_as_percent_of_the_mean_size": 7.1, "mean_absolute_difference_in_changes_between_members_as_percent_of_their_mean_size": 11.7}, "rev-vdW-DF2 against r²SCAN+rVV10": {"on_each_member's_sign": {"agree": 2, "disagree": 0}, "on_each_pair's_order": {"agree": 1, "disagree": 0}, "mean_difference": -0.055, "mean_absolute_difference_as_percent_of_the_mean_size": 11.2, "mean_absolute_difference_in_changes_between_members_as_percent_of_their_mean_size": 8.3}, "ωB97M-V against r²SCAN+rVV10": {"on_each_member's_sign": {"agree": 2, "disagree": 0}, "on_each_pair's_order": {"agree": 1, "disagree": 0}, "mean_difference": 0.095, "mean_absolute_difference_as_percent_of_the_mean_size": 19.4, "mean_absolute_difference_in_changes_between_members_as_percent_of_their_mean_size": 5.0}, "RPBE against r²SCAN+rVV10": {"on_each_member's_sign": {"agree": 2, "disagree": 0}, "on_each_pair's_order": {"agree": 1, "disagree": 0}, "mean_difference": -0.14, "mean_absolute_difference_as_percent_of_the_mean_size": 46.9, "mean_absolute_difference_in_changes_between_members_as_percent_of_their_mean_size": 76.7}}}, {"quantity": "the largest rise on the whole way from the reactants to the products, any desorption included, in eV", "methods_and_checks": ["Plane-wave PAW DFT on slabs in the DFT code, with no zero-point terms. A learned potential proposed the structures, r²SCAN+rVV10 converged them, and any other method is a single point on those. This sort of step missed our check against measurements. Against 4 measured apparent activation energies, of silanes with silica's OH and of water with Al–CH₃, with zero-point terms added, r²SCAN+rVV10 was off by 0.27 eV on average (31% of their mean size), and too low in 2. On the same structures the error was 0.26 eV (30%) in HSE06-D3(BJ), 0.28 eV (33%) in rev-vdW-DF2, 0.48 eV (56%) in RPBE. Of 5 differences over 0.3 eV between those cases, r²SCAN+rVV10 had the right sign in 3, and was off by 0.45 eV (55%) on average. One reference was measured in supercritical CO₂, and one is our slope through two measured rates. No barrier of a metal precursor, or on a nitride, was checked. As a rough test of energies, one molecule's ligand exchanges in r²SCAN+rVV10 released this share of a whole cycle's measured heat, which includes the film's condensation: 72% for Al₂O₃. RPBE has no dispersion term, so can put a state that dispersion binds, as it does a large adsorbed molecule, far too high. The methods' agreement is therefore also counted without it."], "members": [{"member": "Cl", "note": "Its own record lists a doubt. Its step draws two distant sites together, and its energies may be far lower at a closer pair. It lies at whichever site of one amorphous patch its own search chose, so a difference from another member can be that of their sites.", "r²SCAN+rVV10": 0.79, "HSE06-D3(BJ)": 0.76, "rev-vdW-DF2": 0.71, "RPBE": 0.42, "ωB97M-V": 0.9}, {"member": "NMe₂", "note": "No saddle was found, and the barrier is unknown."}, {"member": "OiPr", "note": "Its own record lists a doubt. Its largest rise ends at a product far above its lowest. It lies at whichever site of one amorphous patch its own search chose, so a difference from another member can be that of their sites.", "r²SCAN+rVV10": 1.9, "HSE06-D3(BJ)": 1.79, "rev-vdW-DF2": 1.7, "RPBE": 0.62, "ωB97M-V": 1.9}], "agreement": {"margin": 0.03, "all methods but RPBE": {"on_each_member's_sign": {"agree": 2, "disagree": 0}, "on_each_pair's_order": {"agree": 1, "disagree": 0}}, "all methods": {"on_each_member's_sign": {"agree": 2, "disagree": 0}, "on_each_pair's_order": {"agree": 1, "disagree": 0}}, "HSE06-D3(BJ) against r²SCAN+rVV10": {"on_each_member's_sign": {"agree": 2, "disagree": 0}, "on_each_pair's_order": {"agree": 1, "disagree": 0}, "mean_difference": -0.07, "mean_absolute_difference_as_percent_of_the_mean_size": 5.2, "mean_absolute_difference_in_changes_between_members_as_percent_of_their_mean_size": 7.2}, "rev-vdW-DF2 against r²SCAN+rVV10": {"on_each_member's_sign": {"agree": 2, "disagree": 0}, "on_each_pair's_order": {"agree": 1, "disagree": 0}, "mean_difference": -0.14, "mean_absolute_difference_as_percent_of_the_mean_size": 10.4, "mean_absolute_difference_in_changes_between_members_as_percent_of_their_mean_size": 10.8}, "ωB97M-V against r²SCAN+rVV10": {"on_each_member's_sign": {"agree": 2, "disagree": 0}, "on_each_pair's_order": {"agree": 1, "disagree": 0}, "mean_difference": 0.055, "mean_absolute_difference_as_percent_of_the_mean_size": 4.1, "mean_absolute_difference_in_changes_between_members_as_percent_of_their_mean_size": 9.9}, "RPBE against r²SCAN+rVV10": {"on_each_member's_sign": {"agree": 2, "disagree": 0}, "on_each_pair's_order": {"agree": 1, "disagree": 0}, "mean_difference": -0.825, "mean_absolute_difference_as_percent_of_the_mean_size": 61.3, "mean_absolute_difference_in_changes_between_members_as_percent_of_their_mean_size": 82.0}}}, {"quantity": "the reaction energy, in eV", "methods_and_checks": ["Plane-wave PAW DFT on slabs in the DFT code, with no zero-point terms. A learned potential proposed the structures, r²SCAN+rVV10 converged them, and any other method is a single point on those. This sort of step missed our check against measurements. Against 4 measured apparent activation energies, of silanes with silica's OH and of water with Al–CH₃, with zero-point terms added, r²SCAN+rVV10 was off by 0.27 eV on average (31% of their mean size), and too low in 2. On the same structures the error was 0.26 eV (30%) in HSE06-D3(BJ), 0.28 eV (33%) in rev-vdW-DF2, 0.48 eV (56%) in RPBE. Of 5 differences over 0.3 eV between those cases, r²SCAN+rVV10 had the right sign in 3, and was off by 0.45 eV (55%) on average. One reference was measured in supercritical CO₂, and one is our slope through two measured rates. No barrier of a metal precursor, or on a nitride, was checked. As a rough test of energies, one molecule's ligand exchanges in r²SCAN+rVV10 released this share of a whole cycle's measured heat, which includes the film's condensation: 72% for Al₂O₃. RPBE has no dispersion term, so can put a state that dispersion binds, as it does a large adsorbed molecule, far too high. The methods' agreement is therefore also counted without it."], "members": [{"member": "Cl", "note": "Its own record lists a doubt. Its step draws two distant sites together, and its energies may be far lower at a closer pair. It lies at whichever site of one amorphous patch its own search chose, so a difference from another member can be that of their sites.", "r²SCAN+rVV10": 0.67, "HSE06-D3(BJ)": 0.63, "rev-vdW-DF2": 0.52, "RPBE": -0.21, "ωB97M-V": 0.59}, {"member": "NMe₂", "note": "It lies at whichever site of one amorphous patch its own search chose, so a difference from another member can be that of their sites.", "r²SCAN+rVV10": -0.18, "HSE06-D3(BJ)": -0.4, "rev-vdW-DF2": -0.32, "RPBE": -1.54, "ωB97M-V": -0.26}, {"member": "OiPr", "note": "Its own record lists a doubt. Its largest rise ends at a product far above its lowest. It lies at whichever site of one amorphous patch its own search chose, so a difference from another member can be that of their sites.", "r²SCAN+rVV10": 1.01, "HSE06-D3(BJ)": 0.83, "rev-vdW-DF2": 0.85, "RPBE": -0.44, "ωB97M-V": 0.96}], "agreement": {"margin": 0.03, "all methods but RPBE": {"on_each_member's_sign": {"agree": 3, "disagree": 0}, "on_each_pair's_order": {"agree": 3, "disagree": 0}}, "all methods": {"on_each_member's_sign": {"agree": 1, "disagree": 2}, "on_each_pair's_order": {"agree": 2, "disagree": 1}}, "HSE06-D3(BJ) against r²SCAN+rVV10": {"on_each_member's_sign": {"agree": 3, "disagree": 0}, "on_each_pair's_order": {"agree": 3, "disagree": 0}, "mean_difference": -0.147, "mean_absolute_difference_as_percent_of_the_mean_size": 23.7, "mean_absolute_difference_in_changes_between_members_as_percent_of_their_mean_size": 15.1}, "rev-vdW-DF2 against r²SCAN+rVV10": {"on_each_member's_sign": {"agree": 3, "disagree": 0}, "on_each_pair's_order": {"agree": 3, "disagree": 0}, "mean_difference": -0.15, "mean_absolute_difference_as_percent_of_the_mean_size": 24.2, "mean_absolute_difference_in_changes_between_members_as_percent_of_their_mean_size": 1.7}, "ωB97M-V against r²SCAN+rVV10": {"on_each_member's_sign": {"agree": 3, "disagree": 0}, "on_each_pair's_order": {"agree": 3, "disagree": 0}, "mean_difference": -0.07, "mean_absolute_difference_as_percent_of_the_mean_size": 11.3, "mean_absolute_difference_in_changes_between_members_as_percent_of_their_mean_size": 2.5}, "RPBE against r²SCAN+rVV10": {"on_each_member's_sign": {"agree": 1, "disagree": 2}, "on_each_pair's_order": {"agree": 2, "disagree": 1}, "mean_difference": -1.23, "mean_absolute_difference_as_percent_of_the_mean_size": 198.4, "mean_absolute_difference_in_changes_between_members_as_percent_of_their_mean_size": 47.9}}}]}